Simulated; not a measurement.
{"formula": "TlMgPO4·6H2O", "space_group": "Pmn2_1", "property": "refractive index and optical absorption", "method": {"name": "r²SCAN with spin–orbit coupling, by independent particles, with the shift that would give HSE06's gap without the coupling, and without excitons, local fields or phonons", "program": "dft", "known_error": "In our tests it missed 15 measured gaps of compounds of Tl, Pb or Bi by 0.4 eV on average, mostly too low, and eight refractive indices were 4% too high."}, "notes": ["Each transition is smeared by 0.1 eV, which limits how well an onset is placed.", "Local fields would lower the index and the absorption most for light polarised perpendicular to its layers. In our tests on four layered semiconductors, that index less the one within the layers was 0.2 to 0.6 too high, so a large birefringence may be half the real one, and a small one many times too small or of the wrong sign.", "The remaining notes are on the crystal's structure and ground state.", "The gap in r²SCAN+rVV10 is typically 20 to 30% too narrow, by our tests.", "With spin–orbit coupling a gap in r²SCAN+rVV10 is usually too narrow, so it needn't be nearer the real one than the gap without."], "values": {"refractive_index_at_long_wavelengths": 1.6, "electronic_permittivity": 2.57, "refractive_index_at_589_nm": 1.62, "refractive_index_at_589_nm_by_polarisation": {"along a": 1.62, "along b": 1.62, "along c": 1.63}, "birefringence_at_long_wavelengths": 0.007, "birefringence_at_589_nm": 0.007, "abbe_number": 48, "onset_of_direct_absorption_at_1_per_μm_eV": 5.82, "onset_above_band_gap_eV": 0.11, "onset_of_direct_absorption_at_10_per_μm_eV": 5.88, "direct_absorption_at_589_nm_per_μm": 0, "efficiency_of_an_ideal_solar_cell_0.5_μm_thick_by_direct_absorption_percent": 0.0}, "structure": {"cell": {"a": 6.764, "b": 6.088, "c": 11.146}, "sites": [["Tl", "2a", 0, 0.1332, 0.0083], ["Mg", "2a", 0, 0.1143, 0.3539], ["H", "2a", 0, 0.6634, 0.3849], ["H", "2a", 0, 0.7681, 0.5161], ["H", "4b", 0.1184, 0.4936, 0.2344], ["H", "4b", 0.1748, 0.6834, 0.9226], ["H", "4b", 0.1758, 0.8903, 0.706], ["H", "4b", 0.2052, 0.2906, 0.5444], ["H", "4b", 0.2474, 0.1379, 0.7208], ["P", "2a", 0, 0.5111, 0.7211], ["O", "2a", 0, 0.4304, 0.2755], ["O", "2a", 0, 0.5401, 0.8579], ["O", "2a", 0, 0.7398, 0.6596], ["O", "2a", 0, 0.8026, 0.4286], ["O", "4b", 0.1872, 0.3868, 0.6805], ["O", "4b", 0.2103, 0.0168, 0.2322], ["O", "4b", 0.2279, 0.2202, 0.4649]], "relaxed_in": "r²SCAN+rVV10", "starting_structure": "a calculated one from the Materials Project"}, "ground_state": {"method": "r²SCAN+rVV10", "program": "dft", "energy_above_hull_meV_per_atom": 0, "magnetic_order": "none"}, "notes_on_the_results": {"notes": ["Every transition is moved up by 1.03 eV, which without the coupling would make the least direct gap 6.22 eV, as in HSE06. The coupling narrows r²SCAN's least direct gap by 0.40 eV, to 4.79 eV, which the shift makes 5.82 eV. It narrows r²SCAN's band gap by 0.40 eV, and the same change turns the 6.11 eV in HSE06 into 5.71 eV.", "Up to 13 eV, the mean ε₂, smoothed by 0.1 eV, has peaks of 0.94 at 6.0 eV, 1.6 at 6.6 eV, 2.5 at 7.7 eV and 2.1 at 11.4 eV.", "Without the coupling, by the same functional and shift, absorption would reach 1 per μm at 6.23 eV, which is 0.12 eV above its band gap of 6.11 eV; the index at 589 nm would be 1.62; the Abbe number would be 51.2; a film's efficiency would be 0.0%."]}, "run_times": {"this_property": ["r²SCAN single point (50 atoms, 24 k-points): 25 s on 4 vCPUs (AMD EPYC).", "r²SCAN single point (50 atoms, 90 k-points): 20 s on 16 vCPUs (AMD EPYC).", "r²SCAN single point with band energies, 2 runs (50 atoms, 24 k-points): 15 s (bands at 25 k-points) and 37 s (bands at 58 k-points) on 16 vCPUs (AMD EPYC).", "HSE06 single point with band energies (50 atoms, 18 k-points, bands at 9 k-points): 78 s on 16 vCPUs (AMD EPYC).", "r²SCAN+SOC single point with band energies (50 atoms, 24 k-points, with a search for the band edges over many further k-points): 46 s on 16 vCPUs (AMD EPYC).", "r²SCAN+SOC single point with independent-particle optics (50 atoms, 32 k-points, 864-point k-mesh for the optics, 232 empty bands): 51 min on 32 vCPUs (AMD EPYC).", "r²SCAN single point with independent-particle optics, 2 runs (50 atoms, 116 empty bands): 4.4 min (36 k-points, k·p interpolation between the k-points) and 6.8 min (32 k-points, 864-point k-mesh for the optics) on 16 vCPUs (AMD EPYC).", "Together these used 31 vCPU-hours."]}}